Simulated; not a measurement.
{"formula": "Sc5Pd2Ga5", "space_group": "Immm", "property": "electric field gradients and quadrupole couplings", "method": {"name": "r²SCAN", "program": "our DFT code", "known_error": "In our tests on 74 crystals, 83 quadrupole couplings of various elements lay typically 10% from the measured ones, and within 25% four times in five, though small ones can be far off."}, "notes": ["The gradients are for atoms at rest. Vzz is the tensor's principal value of largest size. A coupling is the size of eQVzz/h, for the isotope's tabulated quadrupole moment Q (Stone, IAEA, INDC(NDS)-0833, 2021). A site's number counts its element's sites in the structure's order.", "The gradient at Pd is what is left of large parts that cancel. In our repeats of gradients over 0.3 × 10²¹ V/m² that passed our other checks, our DFT code's and VASP's sizes differed by over a quarter at 3 of 36 sites of Pd and 12 of 55 of Pt."], "caution": "Some of these results are doubtful; see the notes after them.", "structure": {"cell": {"a": 4.31, "b": 8.754, "c": 11.664}, "sites": [["Sc", "2a", 0, 0, 0], ["Sc", "8l", 0, 0.3062, 0.145], ["Pd", "4j", 0.5, 0, 0.16], ["Ga", "2c", 0.5, 0.5, 0], ["Ga", "4h", 0, 0.2928, 0.5], ["Ga", "4i", 0, 0, 0.2713]], "relaxed_in": "r²SCAN", "starting_structure": "a calculated one from the Alexandria database"}, "values": {"sites": {"Sc1": {"Vzz_1e21_V_per_m2": 3.19, "asymmetry": 0.79, "isotope": "45Sc", "quadrupole_coupling_size_MHz": 17.0, "highest_NQR_line_MHz": 3.4}, "Sc2": {"Vzz_1e21_V_per_m2": -3.82, "asymmetry": 0.45, "isotope": "45Sc", "quadrupole_coupling_size_MHz": 20.3, "highest_NQR_line_MHz": 4.26}, "Pd": {"Vzz_1e21_V_per_m2": 2.02, "asymmetry": 0.79, "isotope": "105Pd", "quadrupole_coupling_size_MHz": 32.2, "highest_NQR_line_MHz": 8.82}, "Ga1": {"Vzz_1e21_V_per_m2": 1.47, "asymmetry": 0.75, "Vzz_axis": "along c (towards a neighbouring Ga)", "isotope": "69Ga", "quadrupole_coupling_size_MHz": 6.08, "highest_NQR_line_MHz": 3.32}, "Ga2": {"Vzz_1e21_V_per_m2": -8.55, "asymmetry": 0.38, "Vzz_axis": "along a", "isotope": "69Ga", "quadrupole_coupling_size_MHz": 35.4, "highest_NQR_line_MHz": 18.1}, "Ga3": {"Vzz_1e21_V_per_m2": -6.15, "asymmetry": 0.93, "Vzz_axis": "along a", "isotope": "69Ga", "quadrupole_coupling_size_MHz": 25.4, "highest_NQR_line_MHz": 14.4}}}, "ground_state": {"method": "r²SCAN", "program": "our DFT code", "energy_above_hull_meV_per_atom": 38, "magnetic_order": "none"}, "notes_on_the_results": {"notes": ["By Löwdin's projections, Ga1's p orbital along the axis of Vzz holds 0.75 electrons, and the two across it 0.85 each on average; Ga2's p orbital along the axis of Vzz holds 1.03 electrons, and the two across it 0.81 each on average; Ga3's p orbital along the axis of Vzz holds 0.99 electrons, and the two across it 0.87 each on average. These counts move charge from anions to cations, so they compare only between sites with like neighbours, and to about 0.03 electron. In our tests such counts followed large changes of a gradient, but not always those of about 10%.", "At Sc1, Sc2 and Pd, a coarser mesh of k-points may change the gradient by up to a quarter, or by 0.04 × 10²¹ V/m² where it is small.", "Where the asymmetry is near 1, Vzz's sign and axis say little."]}, "run_times": {"this_property": ["Our DFT code, r²SCAN single point with electric field gradients, 2 runs (12 atoms): 10 s (432 k-points) and 22 s (864 k-points) on 16 vCPUs (AMD EPYC).", "Our DFT code, r²SCAN single point (12 atoms, 432 k-points): 14 s on 16 vCPUs (AMD EPYC).", "Together these used 12 vCPU-minutes."]}}